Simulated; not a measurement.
{"formula": "SrCN2", "space_group": "Pnma", "property": "lattice thermal conductivity", "of": {"temperature_K": 600}, "method": {"name": "the phonons' Boltzmann equation with three-phonon, four-phonon and isotope scattering, and wave-like tunnelling between branches, on forces from r²SCAN", "program": "The DFT code, phono3py 4.13 and FourPhonon 1.3, with our own scripts for the force constants", "known_error": "In our tests near 300 K, some in PBEsol, crystals that were too anharmonic for this method or had imaginary modes came out at 0.3 to 4 times the measured value."}, "notes": ["The crystal is taken as perfectly ordered, and any mixing of its elements on one kind of site, as in a solid solution, would usually lower the conductivity, and greatly if their masses differ widely.", "An element's sites are numbered in the order in which the structure lists them.", "Wavevectors q are in the reciprocal axes of the conventional cell.", "The remaining notes are on the crystal's structure and ground state.", "The gap in r²SCAN is typically 20 to 30% too narrow, by our tests."], "caution": "Some of these results are doubtful; see the notes after them.", "values": {"conductivity_W_per_m_K": null}, "structure": {"cell": {"a": 12.448, "b": 3.966, "c": 5.401}, "sites": [["Sr", "4c", 0.1308, 0.25, 0.1131], ["C", "4c", 0.377, 0.25, 0.1143], ["N", "4c", 0.3274, 0.25, 0.9168], ["N", "4c", 0.4234, 0.25, 0.3151]], "relaxed_in": "r²SCAN", "starting_structure": "a calculated one from the Materials Project"}, "ground_state": {"method": "r²SCAN", "program": "dft", "energy_above_hull_meV_per_atom": 0, "magnetic_order": "none"}, "notes_on_the_results": {"notes": ["The conductivity isn't settled, since the calculation gives its phonons a mean width of 8.3% of their frequencies, which is too wide for the method, whose limit is 8%. That width may be the method's error, since the crystal has stiff bonds, with phonons up to 2155 cm⁻¹, and where such bonds swing, as in a molecular ion, this method can overstate four-phonon scattering. Without four-phonon scattering, whose calculated rates are unsure once they are so high, the mean width would be 1.6%. The fitted force constants give no imaginary phonon.", "The solution itself came to 2.03 W/(m K), as a mean over directions. That and the figures below may be far off, and count as no values. In our tests, crystals that were too anharmonic mostly came out at 0.4 to 0.9 times their measured conductivities, but CuI at 4 times. The force constants were fitted to the forces in 86 randomly displaced supercells, with Born charges found by perturbation theory with r²SCAN.", "By direction, the solution came to 1.95 W/(m K) along a, 2.48 along b and 1.66 along c.", "The heat capacity is 2.09 MJ/(m³ K). In displacements as large as classical thermal motion's, the cubic forces are 23% of the harmonic ones. The strongest bonds set that figure, which says little of a loosely held atom. Over all the modes, most of which carry little heat, the phonons' widths are on average 8.3% of their frequencies, and would be 1.6% without four-phonon scattering. Four-phonon collisions make 43% of the scattering of those that carry the heat.", "Half of the heat is carried by phonons below 69 cm⁻¹, and nine tenths below 147, in a spectrum that reaches 2155 and whose widest gap runs from 1299 to 2017. Half is carried by free paths of over 6.1 nm, in modes that hold 2.4% of the heat capacity. Half is carried by phonons that are faster than 2.3 km/s, and half by those that live longer than 2.4 ps. These medians follow whichever modes still carry the heat, so more scattering can raise them.", "By frequency, in steps of 20 cm⁻¹ from zero, the shares of the heat are 9, 18, 17, 13, 13, 11, 7, 6 and 2%, with 4% above 180. By branch, counted from the lowest at each wavevector, the first 6 carry 13, 16, 18, 6, 7 and 4%, and the other 42 together 35%.", "These are the 8 modes with the largest shares of the heat on this mesh of 585 wavevectors, each with its number of equivalent wavevectors, its frequency, speed and lifetime, and their joint share: branch 3 at q = (0, 1/13, 0), ×2, 33 cm⁻¹, 5.1 km/s, 22 ps, 3.6%; branch 3 at q = (1/5, 1/13, 0), ×4, 40 cm⁻¹, 4.4 km/s, 17 ps, 3.4%; branch 2 at q = (1/5, 0, 0), ×2, 14 cm⁻¹, 2.6 km/s, 86 ps, 2.7%; branch 1 at q = (1/5, 0, 0), ×2, 13 cm⁻¹, 2.3 km/s, 80 ps, 2.1%; branch 3 at q = (1/5, 0, 0), ×2, 28 cm⁻¹, 5.1 km/s, 15 ps, 1.9%; branch 3 at q = (0, 0, 1/9), ×2, 34 cm⁻¹, 4.8 km/s, 11 ps, 1.8%; branch 3 at q = (0, 1/13, 1/9), ×4, 44 cm⁻¹, 4.3 km/s, 7.2 ps, 1.4%; branch 2 at q = (0, 1/13, 0), ×2, 14 cm⁻¹, 2.3 km/s, 41 ps, 1.3%. The modes nearest Γ also stand for the longer waves that the mesh misses, so their shares, and those of the lowest frequencies, depend on the mesh. The four-phonon rates are sampled at random, so the lifetime and share of a mode that is scattered mostly that way can be far off.", "It would be 110% higher without four-phonon scattering, the same with one isotope of each element, and the same by relaxation times, which treat every collision as resisting the flow. The rise without four-phonon scattering is more than those collisions' share suggests, partly since it rests on modes with little other scattering, which are sampled coarsely. Tunnelling between modes gives 20% of it, or 0.40 W/(m K), which is left out of the shares of the heat above. Our own correction for the longest sound waves, which phono3py's mesh samples poorly, gives 8% of the conductivity. In grains of 100 nm, whose walls scatter every phonon, it is 1.75 W/(m K), or 86% as much. Of the heat in those grains, tunnelling aside, half is carried below 79 cm⁻¹ and nine tenths below 152, and the lowest three branches carry 39%. With the bulk crystal's tunnelling, the conductivity within such a grain is 1.60 W/(m K) along a, 2.13 along b and 1.53 along c. Tunnelling isn't calculated again for the mean values without four-phonon scattering, with one isotope of each element and in grains, but is held at 0.40 W/(m K).", "By the fitted force constants, the lowest optical mode at Γ is 51 cm⁻¹, moving the atoms mostly along b, with 72% of its kinetic energy on Sr and 19% on N (11% on N2); and the lowest mode of the waves that double the cell, at q = (1/2, 0, 0), is 31 cm⁻¹, moving the atoms mostly along b, with 70% of its kinetic energy on Sr and 21% on N (11% on N2 and 10% on N1). Under 40 cm⁻¹ the fit can be off by tens of cm⁻¹, and can hide a weak instability.", "At 600 K its phonons are strongly damped. Heat then also shifts their frequencies, which is left out, and can change the value by a third or more. The widths and the four-phonon share may be too high, and the conductivity too low, since the crystal has stiff bonds, with phonons up to 2155 cm⁻¹, and where such bonds swing, as in a molecular ion, this method can overstate four-phonon scattering.", "A separate calculation of its harmonic spectrum, by frozen waves, found no imaginary mode at its own wavevectors."]}, "run_times": {"this_property": ["Drawing of randomly displaced supercells: 2 s on 4 vCPUs (AMD EPYC).", "r²SCAN single point, 60 runs: from 7 s (64 atoms, 4 k-points) to 21 s (80 atoms, 2×2×2 k-mesh) on 16 vCPUs (AMD EPYC), summing to 11 min.", "r²SCAN single point, 30 runs: from 12 s (48 atoms, 4 k-points) to 19 s (64 atoms, 3 k-points) on 4 vCPUs (AMD EPYC), summing to 7.6 min.", "r²SCAN DFPT permittivity and Born charges with their ground state (16 atoms, 40 k-points, further k-points of its own for the field's response): 11 s on 16 vCPUs (AMD EPYC).", "phono3py and FourPhonon, phonon Boltzmann transport with three-phonon scattering and randomly sampled four-phonon processes, after a fit of force constants to given forces (16 atoms, 585 three-phonon q-points): 4.0 min on 16 vCPUs (Intel Xeon).", "Together these used 4.5 vCPU-hours."]}}